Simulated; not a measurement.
{"material": "Os(0001) on Pd₂Si(11−21) (Fe₂P structure)", "family": "metal films on silicides and a germanide", "design": {"metal": "Os(0001)", "substrate": "Pd2Si(11-21)"}, "interface": "Os(0001) on Pd₂Si(11−21) (Fe₂P structure)", "metal_structure": "hcp", "model": "A clean film on a clean face, at 0 K. It is strained to a common cell with at least six of its atoms to a layer, and never to a smaller one or a multiple of that, even where the two lattices match, so it usually meets the face at many different sites. The work of adhesion is the work to part them, or twice the metal's surface energy if that is less. The contact angle follows from it by the Young–Dupré equation.", "method": "r²SCAN+rVV10 with PAW at 450 eV, in the DFT code. The learned potential PET-MAD searched for the face's reconstruction and the film's placing, and DFT relaxed the lowest that it found, with the ceramic's lower half held and the film's outer layers rigid. There is no dipole correction. Each material's crystal and surface energy, and an insulator's band edges, were calculated once beforehand, and aren't among this design's timed runs.", "check_against_measurements": {"summary": "No measurement of wetting was found for these crystals, so the values are unchecked. On insulating oxides and halides, the same method's changes were 0.73 J/m² off, against 0.84 for predicting none.", "properties": {}}, "work_of_adhesion_J_per_m2": 4.27, "work_to_part_J_per_m2": 4.27, "work_to_part_before_sides_relax_J_per_m2": 4.65, "work_to_part_by_PET_MAD_J_per_m2": 3.46, "given_back_as_sides_relax_J_per_m2": {"film": 0.05, "ceramic": 0.33}, "contact_angle_degrees": 80, "metal_surface_energy_J_per_m2": 3.64, "ceramic_surface_energy_mean_of_both_faces_J_per_m2": 1.76, "first_layer_above_highest_ceramic_atom_angstrom": 1.97, "first_layer_to_nearest_ceramic_atom": {"Os–Si": {"least_angstrom": 2.42, "mean_angstrom": 2.63, "film_atoms": 8, "film_atoms_near_the_least": 6, "near_means_within_angstrom": 0.35}, "Os–Pd": {"least_angstrom": 2.75, "mean_angstrom": 2.83, "film_atoms": 8, "film_atoms_near_the_least": 8, "near_means_within_angstrom": 0.35}}, "in_the_top_angstrom_of_a_cell_of_the_bare_face": "3 Si and 6 Pd", "area_angstrom2": 53.1, "film_principal_strains": [0.0246, 0.0038], "angle_as_laid_between_film_shortest_in_plane_bond_and_face_shortest_repeat_degrees": 19.2, "k_mesh": [4, 4, 1], "crystals": ["Pd₂Si is indexed in P-62m, with a = 6.460 Å, c = 3.479 Å, as DFT relaxed it. It started from the Crystallography Open Database's entry 9017376, which PET-MAD relaxed first."], "structure_relaxed_by_PET_MAD": {"cell_angstrom": [[-1.195, 7.239, 0.0], [-7.337, 0.0, 0.0], [0.0, 0.0, 27.539]], "elements": ["Si", "Pd", "Pd", "Pd", "Pd", "Pd", "Pd", "Si", "Si", "Si", "Pd", "Pd", "Pd", "Pd", "Pd", "Pd", "Si", "Si", "Si", "Pd", "Pd", "Pd", "Pd", "Pd", "Pd", "Si", "Si", "Si", "Pd", "Pd", "Pd", "Pd", "Pd", "Pd", "Si", "Si", "Os", "Os", "Os", "Os", "Os", "Os", "Os", "Os", "Os", "Os", "Os", "Os", "Os", "Os", "Os", "Os", "Os", "Os", "Os", "Os", "Os", "Os", "Os", "Os", "Os", "Os", "Os", "Os", "Os", "Os", "Os", "Os"], "positions_angstrom": [[-2.716, 5.429, 5.525], [-1.208, 7.215, 5.5], [-5.595, 2.074, 5.972], [-5.034, 4.941, 5.963], [-2.824, 3.063, 5.966], [-2.591, 0.247, 6.527], [-7.85, 4.726, 6.533], [-0.731, 2.037, 6.469], [-6.381, 6.849, 6.421], [-4.485, 3.353, 7.716], [-2.925, 5.198, 7.933], [-7.305, 0.107, 8.315], [-6.812, 2.895, 8.343], [-4.584, 0.98, 8.31], [-2.254, 2.586, 8.727], [-5.613, 5.437, 8.727], [-3.669, 7.206, 8.978], [-0.825, 4.793, 8.978], [-6.2, 1.341, 10.146], [-4.594, 3.226, 10.222], [-2.805, 5.341, 10.701], [-1.174, 0.886, 10.744], [-7.473, 6.231, 10.728], [-7.293, 3.437, 11.092], [-3.96, 0.592, 11.075], [-5.231, 5.306, 11.254], [-2.44, 2.947, 11.258], [-1.579, 6.794, 13.504], [-6.303, 1.219, 12.636], [-4.458, 3.398, 13.1], [-3.889, 6.25, 13.152], [-1.739, 4.424, 13.156], [-6.569, 5.679, 13.266], [-1.86, 1.689, 13.272], [-6.997, 3.259, 13.631], [-4.178, 0.872, 13.624], [-1.572, 0.294, 15.616], [-3.673, 2.176, 15.595], [-6.312, 1.221, 15.543], [-3.236, 4.842, 15.601], [-5.794, 3.978, 15.596], [-1.116, 3.037, 15.615], [-5.364, 6.644, 15.613], [-7.994, 5.744, 15.614], [-0.528, 1.529, 17.694], [-2.674, 3.361, 17.742], [-5.278, 2.435, 17.682], [-2.208, 6.055, 17.718], [-4.793, 5.158, 17.742], [-7.4, 4.248, 17.718], [-3.147, 0.639, 17.718], [-6.948, 6.976, 17.693], [-1.565, 0.329, 19.883], [-3.698, 2.139, 19.883], [-6.3, 1.234, 19.883], [-3.229, 4.854, 19.883], [-5.831, 3.949, 19.883], [-1.096, 3.044, 19.883], [-5.362, 6.664, 19.883], [-7.964, 5.759, 19.883], [-0.541, 1.536, 22.039], [-2.674, 3.346, 22.039], [-5.276, 2.44, 22.039], [-2.205, 6.06, 22.039], [-4.807, 5.155, 22.039], [-7.409, 4.25, 22.039], [-3.143, 0.631, 22.039], [-6.94, 6.965, 22.039]]}, "structure_relaxed_by_DFT": {"cell_angstrom": [[-1.195, 7.239, 0.0], [-7.337, 0.0, 0.0], [0.0, 0.0, 27.539]], "elements": ["Si", "Pd", "Pd", "Pd", "Pd", "Pd", "Pd", "Si", "Si", "Si", "Pd", "Pd", "Pd", "Pd", "Pd", "Pd", "Si", "Si", "Si", "Pd", "Pd", "Pd", "Pd", "Pd", "Pd", "Si", "Si", "Si", "Pd", "Pd", "Pd", "Pd", "Pd", "Pd", "Si", "Si", "Os", "Os", "Os", "Os", "Os", "Os", "Os", "Os", "Os", "Os", "Os", "Os", "Os", "Os", "Os", "Os", "Os", "Os", "Os", "Os", "Os", "Os", "Os", "Os", "Os", "Os", "Os", "Os", "Os", "Os", "Os", "Os"], "positions_angstrom": [[-2.716, 5.429, 5.525], [-1.208, 7.215, 5.5], [-5.595, 2.074, 5.972], [-5.034, 4.941, 5.963], [-2.824, 3.063, 5.966], [-2.591, 0.247, 6.527], [-7.85, 4.726, 6.533], [-0.731, 2.037, 6.469], [-6.381, 6.849, 6.421], [-4.485, 3.353, 7.716], [-2.925, 5.198, 7.933], [-7.305, 0.107, 8.315], [-6.812, 2.895, 8.343], [-4.584, 0.98, 8.31], [-2.254, 2.586, 8.727], [-5.613, 5.437, 8.727], [-3.669, 7.206, 8.978], [-0.825, 4.793, 8.978], [-6.198, 1.339, 10.126], [-4.594, 3.22, 10.204], [-2.812, 5.357, 10.723], [-1.168, 0.898, 10.73], [-7.477, 6.234, 10.718], [-7.295, 3.451, 11.099], [-3.946, 0.575, 11.075], [-5.228, 5.297, 11.23], [-2.442, 2.965, 11.228], [-1.569, 6.808, 13.481], [-6.303, 1.217, 12.58], [-4.44, 3.424, 13.065], [-3.88, 6.265, 13.157], [-1.725, 4.439, 13.154], [-6.544, 5.673, 13.232], [-1.88, 1.714, 13.233], [-6.989, 3.242, 13.578], [-4.196, 0.877, 13.572], [-1.577, 0.295, 15.567], [-3.659, 2.17, 15.543], [-6.309, 1.222, 15.506], [-3.246, 4.831, 15.546], [-5.804, 3.991, 15.544], [-1.123, 3.037, 15.566], [-5.363, 6.634, 15.566], [-7.994, 5.74, 15.567], [-0.529, 1.532, 17.645], [-2.67, 3.354, 17.682], [-5.279, 2.436, 17.632], [-2.209, 6.054, 17.657], [-4.798, 5.16, 17.682], [-7.402, 4.253, 17.661], [-3.14, 0.637, 17.661], [-6.944, 6.975, 17.646], [-1.566, 0.326, 19.775], [-3.698, 2.136, 19.775], [-6.301, 1.231, 19.775], [-3.229, 4.851, 19.775], [-5.832, 3.946, 19.775], [-1.096, 3.041, 19.775], [-5.362, 6.661, 19.775], [-7.964, 5.756, 19.775], [-0.542, 1.533, 21.93], [-2.675, 3.343, 21.93], [-5.277, 2.438, 21.93], [-2.206, 6.058, 21.93], [-4.808, 5.153, 21.93], [-7.41, 4.248, 21.93], [-3.144, 0.628, 21.93], [-6.941, 6.963, 21.93]]}, "notes_on_the_results": {"warnings": ["The ceramic itself would cleave for less than the work of adhesion, at 3.51 J/m²."]}, "run_times": ["search of a film's placings with PET-MAD (68 atoms): 76 s on 16 vCPUs (AMD EPYC).", "r²SCAN+rVV10 relaxation of a slab, 5 runs (32 to 68 atoms): 25 to 221 s each on 16 vCPUs (AMD EPYC, Intel Xeon)."]}